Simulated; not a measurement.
{"formula": "Ga5P3Se3", "space_group": "Pmm2", "property": "point defect", "of": {"defect": "interstitial H"}, "method": {"name": "DD-RSH-CAM supercell at one k-point, with the atoms held where r²SCAN left them after a search in PBEsol, and corrected for its size", "program": "VASP 6.6.1, with our DFT code for the band gap and the permittivities, and pydefect 0.10.1 for the correction", "known_error": "Hydrogen's levels were 0.13 eV from measured ones on average in eight semiconductors."}, "notes": ["Charges from +1 to −1 were calculated, in a supercell of 55 atoms whose images lie 9.5 Å apart. There, at one mean-value k-point, away from Γ, VASP relaxed 13 defect structures with PBEsol, and then, with r²SCAN, the best at each charge that the defect held. A relaxation stops, often at its first step in the second functional, once it is predicted to gain under 4 meV more in the first or 8 meV in the second, and that gain is counted. One that runs out of steps may have up to 50 meV left. The size correction (after Kumagai and Oba) uses a static permittivity of 10.4 to 11.9 by axis.", "Only its likeliest places were calculated, so a lower one may have been missed. Only the nearest neighbours are listed, so longer bonds may be left out."], "values": {"host_band_gap_eV": 1.8, "stable_charges": [1, -1], "transition_levels": [{"charges": "+1/-1", "above_valence_band_eV": 1.5, "below_conduction_band_eV": 0.3}]}, "structure": {"cell": {"a": 3.86, "b": 11.578, "c": 5.509}, "sites": [["Ga", "1a", 0, 0, 0], ["Ga", "2g", 0, 0.3365, 0.0084], ["Ga", "2h", 0.5, 0.1632, 0.4969], ["P", "1c", 0.5, 0, 0.7516], ["P", "2g", 0, 0.1667, 0.2493], ["Se", "1b", 0, 0.5, 0.2591], ["Se", "2h", 0.5, 0.3412, 0.7306]], "relaxed_in": "r²SCAN", "starting_structure": "a calculated one, made by putting other elements into a structure from the Materials Project or the Crystallography Open Database and relaxing it with the learned potential PET-OMat"}, "ground_state": {"method": "r²SCAN", "program": "our DFT code", "energy_above_hull_meV_per_atom": 6, "magnetic_order": "none"}, "notes_on_the_results": {"notes": ["VASP then ran DD-RSH-CAM on two of the defect's structures and on the perfect cell, with the atoms held. Those are the states that were stable in r²SCAN or might become so, and the hybrid hasn't tested any other charge. The valence-band top is the perfect cell's highest level, moved by r²SCAN's step from its k-point to the true top, and the gap of 1.8 eV is DD-RSH-CAM's by our DFT code. DD-RSH-CAM's share of exact exchange falls from 100% at short range to 12% at long range, which is the inverse of the crystal's electronic permittivity, and is half way between at 0.4 Å.", "As the Fermi level rises through the gap, the defect's charge goes from +1 to −1. (+1/−1) lies 1.50 eV above the valence-band top and 0.30 eV below the conduction-band bottom. It takes more than one electron at once (negative U), and there the charge 0 lies 0.28 eV higher by a hydrogen-like estimate.", "Counting from the valence-band top, the study from r²SCAN's energies, in HSE06's gap of 1.6 eV, has (+1/−1) at 1.25 eV. That puts (+1/−1) 0.34 eV below HSE06's conduction-band bottom.", "At a charge of +1, it has 2 Se at 1.62 to 1.97 Å. At a charge of −1, it has 2 Ga at 1.69 to 1.79 Å.", "The remaining notes are on the crystal's structure and ground state.", "At its size, the gap in r²SCAN is typically 20 to 40% too narrow, by our tests, and can be under half the real one."]}, "run_times": {"this_property": ["Our DFT code, r²SCAN DFPT permittivity and Born charges with their ground state (11 atoms, 100 k-points, 384-point k-mesh for the density and further k-points of its own for the field's response): 65 s on 16 vCPUs (AMD EPYC).", "Our DFT code, RPA@r²SCAN dielectric matrix at one q-point with its ground state (11 atoms, 4 k-points, 1,027 empty bands, 150 eV screening cutoff): 67 s on 16 vCPUs (Intel Xeon).", "Our DFT code, DD-RSH-CAM single point (11 atoms, 64 k-points): 59 s on 16 vCPUs (AMD EPYC).", "Our DFT code, DD-RSH-CAM's screened stand-in single point with band energies (11 atoms, 64 k-points, bands at 4 k-points): 2.5 min on 16 vCPUs (AMD EPYC).", "Our DFT code, r²SCAN single point (11 atoms, 32 k-points): 10 s on 4 vCPUs (AMD EPYC).", "Our DFT code, HSE06 single point with band energies (11 atoms, 64 k-points, bands at 4 k-points): 1.8 min on 16 vCPUs (AMD EPYC).", "Our DFT code, r²SCAN single point with band energies (11 atoms, 72 k-points, bands at 4 k-points): 13 s on 4 vCPUs (AMD EPYC).", "Our DFT code, r²SCAN DFPT Γ-point phonons, permittivity and Born charges with their ground state (11 atoms, 100 k-points, 384-point k-mesh for the density and further k-points of its own for the field's response): 87 s on 16 vCPUs (AMD EPYC).", "pydefect, finite-size charge corrections, 19 runs: 2 to 4 s each on 4 vCPUs (AMD EPYC), summing to 48 s.", "Its runs, timed or not, include those on the perfect crystal, and the semilocal search for the defect's structures."]}}